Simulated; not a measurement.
{"formula": "Ca2TiPd3Sb4", "space_group": "P-4m2", "property": "Bader charges", "method": {"name": "r²SCAN, with Bader's analysis of the density", "program": "our DFT code", "known_error": "In our tests on over 100 crystals, our DFT code's and VASP's mean charges of an element differed by 0.01 e in the median, and by about 0.3 e at most, in perchlorates, where our DFT code's match a calculation with all the electrons."}, "notes": ["Sites are numbered by element in the order of the structure's list, and are given only where an element's atoms differ by 0.05 e or more.", "A Bader charge is not an oxidation state: in a salt it's usually smaller, and in an alloy it also counts how the atoms share the space.", "Our own script averages the atoms' charges, and gives any maximum of the density on a bond between two like atoms of a non-metal or metalloid to those atoms.", "Electrons between the atoms, as in an electride, count as an atom's unless the density has a maximum there.", "The values leave out spin–orbit coupling.", "The remaining notes are on the crystal's structure and ground state.", "r²SCAN can give a metal moments that are too large, or that the real one lacks, and can choose the wrong order."], "caution": "The crystal's structure or ground state is in some doubt; see the notes after the results.", "structure": {"cell": {"a": 4.444, "c": 11.601}, "sites": [["Ca", "2g", 0, 0.5, 0.2549], ["Ti", "1a", 0, 0, 0], ["Pd", "1b", 0.5, 0.5, 0], ["Pd", "2g", 0, 0.5, 0.6369], ["Sb", "1c", 0.5, 0.5, 0.5], ["Sb", "1d", 0, 0, 0.5], ["Sb", "2g", 0, 0.5, 0.863]], "relaxed_in": "r²SCAN", "starting_structure": "a calculated one from the Alexandria database"}, "values": {"mean_charges_e": {"Ca": 1.46, "Ti": 1.27, "Pd": -0.79, "Sb": -0.46}, "charges_of_unlike_sites_e": {"Sb1": -0.02, "Sb2": 0.0, "Sb3": -0.9}, "mean_basin_volumes_Å3": {"Ca": 15.2, "Ti": 13.1, "Pd": 23.7, "Sb": 28.6}}, "ground_state": {"method": "r²SCAN", "program": "our DFT code", "energy_above_hull_meV_per_atom": 69, "magnetic_order": "antiferromagnetic", "kind_of_order_is_decided_in_this_method": false}, "repeats": [{"of": "Bader's analysis", "report": ["VASP has no result, since this run didn't finish."]}], "notes_on_the_results": {"notes": ["The remaining notes are on the crystal's structure and ground state.", "The magnetic order is undecided, since the lowest states are too close to rank with confidence."]}, "run_times": {"this_property": ["Our DFT code, r²SCAN single point with Bader charges (20 atoms, 256 k-points, spin-polarised): 1.7 min on 16 vCPUs (AMD EPYC)."]}}